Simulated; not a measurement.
{"formula": "C14H24N6O12S2Zn", "space_group": "P-1", "property": "orbital make-up of the electronic states", "method": {"name": "r²SCAN+rVV10, with Löwdin's projections of the states", "program": "our DFT code", "known_error": "In our tests on 61 crystals, our DFT code and VASP agreed within 0.05 eV on a centre and 1 point on a share nine times in ten, but another choice of orbitals often changes a share by 10 to 60% of itself, and typically moves a centre by 0.1 eV, or by 0.3 for an early metal's d and 0.7 for a metal's p."}, "notes": ["Our DFT code projects the states on free atoms' orbitals, made orthogonal by Löwdin's method, and our own script averages over energy, so counts and shares are approximate.", "A shell's centre is the mean energy of the middle 80% of its filled states, over all its element's atoms, and its marks are the means around their 10% and 90% points. Its count includes its share of the bonds, so a formally empty shell has one too.", "In our tests against measurement (in arXiv:1505.05245 and arXiv:2007.11150), r²SCAN put the d states of Zn and Cd 1.6 to 3.2 eV too high.", "Energies are from the valence-band top, and states are counted down to −12 eV, or −17 for Zn 3d. A shell may have gaps between its marks, so its centre is a mean and needn't be a level. Weight in a distant band can pull a mark far out, and the centre too.", "The shares of the highest filled and the lowest empty state are means over any states that are degenerate with them. Those within 0.3 eV can differ, since a flatter band nearby can outweigh that state.", "The rest of the states lies in shells that aren't named, such as most elements' outer s, or in no orbital, as between the atoms. Most metals' empty p shells aren't projected on, so their neighbours' counts and shares take in part of that weight.", "The remaining notes are on the crystal's structure and ground state.", "In a crystal of molecules, the gap in r²SCAN+rVV10 was typically 35 to 45% narrower than by G₀W₀ in our tests."], "caution": "Some of these results are doubtful; see the notes after them.", "values": {"filled_shells": {"N 2p": {"electrons_per_atom": 3.5, "centre_eV": -6.15, "lower_mark_eV": -10.2, "upper_mark_eV": -1.4}, "H 1s": {"electrons_per_atom": 0.5, "centre_eV": -7.04, "lower_mark_eV": -10.3, "upper_mark_eV": -4.5}, "Zn 3d": {"electrons_per_atom": 10.0, "centre_eV": -5.05, "lower_mark_eV": -6.5, "upper_mark_eV": -3.3}, "C 2p": {"electrons_per_atom": 2.3, "centre_eV": -6.25, "lower_mark_eV": -9.4, "upper_mark_eV": -2.7}, "O 2p": {"electrons_per_atom": 4.8, "centre_eV": -4.28, "lower_mark_eV": -8.1, "upper_mark_eV": -1.8}, "S 3p": {"electrons_per_atom": 2.7, "centre_eV": -5.31, "lower_mark_eV": -7.6, "upper_mark_eV": -1.4}}, "shares_within_0.3_eV_of_the_valence_band_top_percent": {"N 2p": 42, "C 2p": 35, "O 2p": 19, "S 3p": 1, "the rest": 3}, "shares_within_0.3_eV_of_the_conduction_band_bottom_percent": {"C 2p": 53, "O 2p": 24, "N 2p": 17, "the rest": 5}, "shares_of_the_highest_filled_state_percent": {"N 2p": 39, "C 2p": 34, "O 2p": 23, "the rest": 3}, "shares_of_the_lowest_empty_state_percent": {"C 2p": 54, "O 2p": 23, "N 2p": 16, "the rest": 6}}, "structure": {"cell": {"a": 5.14, "b": 8.904, "c": 11.667, "alpha": 99.71, "beta": 92.6, "gamma": 101.51}, "sites": [["N", "2i", 0.2314, 0.8631, 0.4515], ["N", "2i", 0.3262, 0.3928, 0.6424], ["N", "2i", 0.4391, 0.9504, 0.2973], ["H", "2i", 0.0629, 0.4282, 0.3272], ["H", "2i", 0.0771, 0.7735, 0.7094], ["H", "2i", 0.1018, 0.6539, 0.8175], ["H", "2i", 0.0926, 0.8768, 0.5118], ["H", "2i", 0.1208, 0.7815, 0.0821], ["H", "2i", 0.1761, 0.3947, 0.695], ["H", "2i", 0.2196, 0.3805, 0.0376], ["H", "2i", 0.3696, 0.5386, 0.1533], ["H", "2i", 0.393, 0.8627, 0.0389], ["H", "2i", 0.3449, 0.4566, 0.5779], ["H", "2i", 0.443, 0.0167, 0.2335], ["H", "2i", 0.428, 0.5788, 0.9246], ["Zn", "1a", 0, 0, 0], ["C", "2i", 0.018, 0.3278, 0.2561], ["C", "2i", 0.241, 0.1705, 0.8105], ["C", "2i", 0.2649, 0.9704, 0.3783], ["C", "2i", 0.3518, 0.738, 0.4466], ["C", "2i", 0.3773, 0.422, 0.1082], ["C", "2i", 0.4196, 0.1681, 0.7151], ["C", "2i", 0.4509, 0.273, 0.64], ["O", "2i", 0.0834, 0.263, 0.8176], ["O", "2i", 0.1427, 0.0781, 0.3883], ["O", "2i", 0.205, 0.8191, 0.0139], ["O", "2i", 0.2635, 0.0778, 0.8812], ["O", "2i", 0.2772, 0.1285, 0.1347], ["O", "2i", 0.2958, 0.6416, 0.5103], ["S", "2i", 0.3303, 0.2912, 0.2102]], "relaxed_in": "r²SCAN+rVV10", "starting_structure": "a measured one from the Crystallography Open Database"}, "ground_state": {"method": "r²SCAN+rVV10", "program": "our DFT code", "energy_above_hull_meV_per_atom": 158, "magnetic_order": "none"}, "notes_on_the_results": {"notes": ["What a shell has below the lowest energy that is counted, as in the 2s bands of N, O and F, is left out, so its count can be short. That limit may run through a band here, so the marks and centres of N 2p and H 1s may depend on it.", "The remaining notes are on the crystal's structure and ground state.", "Its volume ends 6% smaller than in the measured structure from which it began. The calculation leaves out thermal and zero-point expansion."]}, "run_times": {"this_property": ["Our DFT code, r²SCAN+rVV10 single point with density of states (59 atoms, 45 k-points, 385-point k-mesh for the density of states): 1.9 min on 16 vCPUs (Intel Xeon)."]}}